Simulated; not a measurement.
{"material": "amorphous In₅₂Ga₄₈ oxide", "nominal_atomic_percent": {"Ga": 19.2, "In": 20.8, "O": 60.0}, "how_its_cells_were_made": "The learned potential PET-MAD-S 1.6 cooled 6 melts of about 100 atoms (starting temperature 3100 to 3500 K) at 68 to 78 K/ps, with its pressure corrected to DFT's, to 45% of their starting temperature, and then to 300 K in a few ps. VASP, in r²SCAN+rVV10 without spin, then relaxed each glass's atoms and volume at 0 K. Springs kept the hot anions from pairing. So fast a quench leaves more disorder than a real glass has, and the composition may really crystallise or unmix.", "cell": "Number 5 of 5. One cell's values scatter about the glass's.", "atoms_in_the_cell": {"Ga": 19, "In": 21, "O": 60}, "structure": {"method": "A learned potential's quench, last relaxed in r²SCAN+rVV10 by our DFT code.", "cubic_cell_side_angstrom": 10.793, "positions_angstrom": {"Ga": [[7.03, 3.7, 2.49], [8.81, 1.29, 4.31], [6.66, 7.62, 4.28], [5.5, 10.69, 5.6], [8.6, 10.05, 6.65], [8.89, 9.8, 1.01], [0.68, 8.67, 2.8], [9.21, 4.03, 5.09], [4.78, 4.46, 0.1], [10.66, 2.03, 7.2], [2.84, 9.25, 0.34], [3.75, 3.55, 2.57], [7.8, 5.02, 10.52], [6.21, 2.78, 5.23], [6.78, 1.81, 10.73], [8.28, 7.76, 9.42], [0.21, 8.31, 8.12], [9.84, 0.25, 9.51], [7.15, 5.61, 6.96]], "In": [[2.08, 5.12, 7.55], [1.58, 3.15, 10.01], [3.15, 8.3, 6.03], [3.85, 1.2, 10.67], [5.54, 10.54, 2.7], [4.47, 5.35, 5.47], [4.25, 6.91, 9.19], [10.05, 6.92, 5.47], [9.0, 6.58, 2.2], [0.55, 10.23, 5.35], [4.8, 2.97, 8.05], [5.52, 10.11, 8.54], [3.78, 6.99, 2.43], [2.0, 0.12, 8.33], [0.95, 6.77, 0.07], [3.16, 2.01, 5.2], [0.93, 1.13, 2.13], [0.88, 4.32, 2.78], [10.03, 5.23, 8.38], [9.41, 2.59, 0.74], [6.13, 7.97, 0.84]], "O": [[4.65, 6.33, 0.4], [7.22, 9.58, 1.7], [0.06, 5.85, 1.63], [8.54, 9.51, 9.93], [10.14, 7.17, 9.45], [3.0, 2.03, 8.84], [5.38, 4.13, 1.9], [8.27, 4.72, 1.61], [4.38, 9.0, 1.48], [9.3, 10.39, 4.94], [7.67, 6.09, 8.67], [0.4, 1.65, 9.09], [7.88, 6.89, 0.3], [3.59, 6.62, 7.22], [9.33, 8.38, 7.09], [5.94, 6.94, 2.74], [1.43, 1.16, 6.31], [1.32, 5.13, 9.54], [2.26, 0.19, 0.79], [6.15, 4.07, 6.74], [4.2, 0.41, 4.23], [3.6, 7.03, 4.52], [2.8, 5.15, 2.6], [9.35, 2.37, 5.83], [3.63, 10.14, 9.55], [9.99, 2.09, 3.14], [5.63, 1.34, 9.26], [0.58, 6.62, 7.17], [6.05, 9.33, 4.39], [1.51, 9.24, 6.95], [2.47, 7.81, 9.88], [5.98, 8.24, 9.42], [0.5, 9.73, 9.3], [6.85, 10.3, 6.95], [9.34, 4.2, 10.01], [0.63, 2.99, 1.07], [8.9, 5.3, 6.45], [6.17, 6.64, 5.81], [6.44, 3.76, 10.26], [2.25, 2.59, 3.31], [5.43, 1.06, 1.11], [8.42, 1.5, 9.94], [1.95, 8.02, 1.64], [8.46, 7.21, 4.11], [3.39, 3.21, 0.58], [0.38, 3.8, 7.35], [10.08, 0.38, 0.8], [5.05, 1.7, 6.36], [7.61, 2.16, 1.66], [0.68, 8.12, 4.56], [4.25, 9.85, 6.81], [9.94, 8.48, 1.79], [6.95, 1.22, 4.47], [10.47, 5.06, 4.3], [3.24, 3.87, 6.42], [4.17, 4.72, 9.08], [9.73, 0.37, 7.57], [1.18, 10.35, 3.4], [7.51, 3.88, 4.29], [4.7, 3.51, 4.3]]}}, "density": {"method": "The volume that VASP's r²SCAN+rVV10 gave after the learned potential's quench.", "known_error": "It was 4% from the measured density (root mean square) in 45 oxide glasses and dense films.", "g_per_cm3": 6.2}, "thermal_conductivity": {"method": "Calculated by the harmonic theory of Allen and Feldman, in r²SCAN+rVV10 without spin, by our plane-wave PAW DFT code. That relaxed the cell's atoms again at its volume, to 0.003 eV/Å, and found its force constants by perturbation theory, at 500 eV and Γ. They were interpolated to 4×4×4 wavevectors, with the long-ranged forces of the Born charges. A mode's diffusivity sums its couplings to the others by the heat flux, and we gave that sum's delta function a Gaussian's standard deviation of 1 meV, which is four spacings of the lower half of the modes. The modes have Bose–Einstein statistics, and the structure is frozen at every temperature. Anharmonicity, the long free paths of sound waves, any electrons' heat and a film's interfaces are left out.", "known_error": "It usually reads low, and it failed its check on films. For about 55 bulk oxide glasses at room temperature, it gave a median 0.8 of the measured value, and 0.65 to 1.1 for eight in ten. About a quarter of those were measured as diffusivities, which we multiplied by our own heat capacities. For 19 oxide and nitride films the median was 0.8 too, but that range was 0.5 to 1.6, and it predicted the changes between one laboratory's films no better than assuming none. In–Zn and In–Ga–Zn oxides read 0.45 to 0.75, and no oxide of Hf or Zr could be checked. Other temperatures are nearly unchecked, and the cold values can be much lower still, as Si₃N₄'s was at 100 K.", "at_300_k_w_per_m_k": 0.802, "along_x_y_and_z_at_300_k_w_per_m_k": [0.785, 0.804, 0.819], "by_temperature_w_per_m_k": {"100 K": 0.449, "150 K": 0.591, "200 K": 0.689, "250 K": 0.756, "300 K": 0.802, "400 K": 0.859, "500 K": 0.89, "600 K": 0.908}}, "dielectric_response": {"method": "Perturbation theory in r²SCAN+rVV10 by our DFT code, on a shifted 2×2×2 mesh, with the ions' part from the harmonic modes at Γ. One soft mode can dominate that part in a cell.", "known_error": "These weren't themselves checked against measurements. In 356 oxide cells both constants were a median 2% above those of a method in VASP, whose static constant erred by about 25% against measured oxides. That one was 1.6 to 1.8 times too high for five of nine films with much La or Zr, and only 0.4 to 0.6 of the four highest measured constants, those of Nb₂O₅, SrTa₂O₆, LaLuO₃ and a bismuth borate.", "electronic_dielectric_constant": 4.09, "static_dielectric_constant": 14.1, "mean_born_charges_e": {"Ga": 2.98, "In": 3.26, "O": -2.09}}, "notes_on_the_results": {"remarks": ["One melt gave no relaxation. The relaxation stalled."]}, "run_times": ["r²SCAN+rVV10 relaxation, perturbation theory with a field and Allen–Feldman sums in our DFT code (100 atoms): 589 s on 16 vCPUs (AMD EPYC)."]}